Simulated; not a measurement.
{"formula": "NiRh4Al5", "space_group": "P4/mmm", "property": "plasma frequency and Fermi velocity", "method": {"name": "r²SCAN", "program": "The DFT code and BoltzTraP2 26.3.1", "known_error": "In our tests on 28 metals, its plasma frequencies missed the measured ones by 13% in the median and were mostly too high, most of all in the magnets Fe and FeSn, at 1.7 and 2.6 times the measured."}, "notes": ["BoltzTraP2 interpolated the bands from 2530 irreducible k-points. The sums over the Fermi surface are at 300 K, without spin–orbit coupling. The plasma frequency is Drude's, unscreened. All electrons are taken to have one mean free path λ, which isn't calculated. Correlations that make electrons heavier are left out."], "values": {"plasma_frequency_eV": 4.68, "rms_fermi_velocity_1e5_m_per_s": 5.86, "resistivity_times_mean_free_path_1e-16_ohm_m2": 16.1, "lowest_plasma_frequency_eV": 4.0, "highest_plasma_frequency_eV": 4.99, "resistivity_times_mean_free_path_along_best_axis_1e-16_ohm_m2": 14.4, "resistivity_times_mean_free_path_along_worst_axis_1e-16_ohm_m2": 21.4}, "structure": {"cell": {"a": 2.971, "c": 14.651}, "sites": [["Ni", "1a", 0, 0, 0], ["Rh", "2g", 0, 0, 0.1943], ["Rh", "2g", 0, 0, 0.3981], ["Al", "1d", 0.5, 0.5, 0.5], ["Al", "2h", 0.5, 0.5, 0.0925], ["Al", "2h", 0.5, 0.5, 0.2958]], "relaxed_in": "r²SCAN", "starting_structure": "a calculated one from the Alexandria database"}, "ground_state": {"method": "r²SCAN", "program": "dft", "energy_above_hull_meV_per_atom": 11, "magnetic_order": "none"}, "notes_on_the_results": {"notes": ["The plasma frequency is 4.99 eV in the ab plane and 4.00 along c, with a root mean square of 4.68. On their own k-mesh, these sums have 0.32 states per eV and atom at the Fermi level.", "The resistivity times λ is 14.4 × 10⁻¹⁶ Ω m² in the ab plane and 21.4 along c, with a harmonic mean of 16.1."]}, "run_times": {"this_property": ["r²SCAN single point with band energies (10 atoms, 507 k-points, bands at 77 k-points): 16 s on 4 vCPUs (AMD EPYC).", "r²SCAN single point with band energies, 9 runs (10 atoms, 507 k-points): from 7 s (bands at 162 k-points) to 21 s (bands at 1,265 k-points) on 16 vCPUs (AMD EPYC), summing to 1.9 min.", "BoltzTraP2, band interpolation and Boltzmann transport, 5 runs (10 atoms, 9 bands): from 9 s (77 irreducible k-points) to 64 s (2,530 irreducible k-points) on 4 vCPUs (AMD EPYC), summing to 1.8 min.", "Together these used 39 vCPU-minutes."]}}